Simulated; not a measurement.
{"material": "amorphous SiO₂/largely crystalline HfO₂ with an oxide layer of 75% V and 25% Lu", "family": "dipole layers between amorphous silica and largely crystalline hafnia", "design": {"dopant": "Lu", "codopant": "V", "share": 75}, "added_cations_1e14_per_cm2": {"Lu": 1.81, "V": 5.44}, "method": "Learned potentials made this structure. NEP89 quenched the two films, and PET-MAD relaxed them, and then, with every mass set to 25 u, melted the middle of the stack at 5000 K, held it at 3200 K for 4.5 ps, cooled it to 1400 K in 9 ps and then to 100 K, and relaxed it. r²SCAN at 500 eV (PAW, Γ point, dipole correction) then relaxed it for up to 12 steps, towards 0.12 eV/Å. Atoms tagged 0 stayed where the potentials put them, and those tagged 2 moved as one body. The undoped stacks' and crystalline oxides' values were calculated beforehand in the DFT code, with the same PAW files. A threshold shift is the vacuum step of a blank, which is the same stack with a layer of HfO₂, less this stack's.", "check_against_measurements": "This method missed its check: for six elements, differences between mean shifts were 0.32 V off, where 0.25 was allowed and predicting no change gives 0.44. That supports a large change's direction, and not its size. The other quantities are unchecked. No measured shift was compared for Lu. No measured shift was compared for V.", "limits": "There is no silicon channel, gate metal or fixed charge, and the layer was put at the interface by hand. The potentials have no explicit long-range electrostatics. PET-MAD's energies favour large dipoles more than r²SCAN's do, so it probably exaggerates differences between layers. The slab's free faces can set its gap. The melt's height is fixed by an assumed volume for each oxide, which the added thickness mostly repeats.", "note": "This is one small glass. Its step scatters from glass to glass by 0.6 to 1.2 V, depending on the layer, so only the mean of many is a prediction. A state's shares are as the DFT code divides it among the atoms, and another division would give other shares.", "zero_of_the_shifts": "The blank only adds HfO₂ to HfO₂, which should shift nothing, yet its vacuum step lies 0.26 ± 0.05 V from that of the stack with no layer, for an unknown cause. So the zero of these shifts is unsure by about that much, and those from the blank were mostly more negative than the measured ones. This layer's mean shift is negative from the blank and positive from the stack with no layer, so the calculation doesn't show which way it moves a threshold.", "threshold_shift_of_all_cells_V": {"mean": -0.112, "standard_error": 0.066, "cells": 127, "mean_from_the_stack_with_no_layer": 0.15}, "r2SCAN": {"vacuum_step_hafnia_less_silica_eV": -1.897, "slab_gap_eV": 2.026, "highest_filled_state_shares": {"O": 0.92, "Si": 0.01, "Hf": 0.0, "Lu": 0.05, "V": 0.02}, "lowest_empty_state_shares": {"O": 0.29, "Si": 0.01, "Hf": 0.01, "Lu": 0.0, "V": 0.69}, "threshold_shift_V": 0.347, "largest_force_left_eV_per_angstrom": 0.109, "dopants": {"Lu": {"effective_coordination_number": 5.6, "oxygen_bond_angstrom": 2.183, "share_of_its_oxygens_on_Si": 0.33, "share_of_its_oxygens_on_Hf": 0.5}, "V": {"effective_coordination_number": 3.77, "oxygen_bond_angstrom": 1.698, "share_of_its_oxygens_on_Si": 0.36, "share_of_its_oxygens_on_Hf": 0.36}}, "Si_O_Si_bridges": 40, "oxygens_on_one_Si": 17, "O_O_bonds": 0}, "structure_from_the_learned_potentials": {"cell_angstrom": [10.5, 10.5, 30.0], "elements": "O O Si O O O O O O O Si O O O Si Si O O Si Si O O Si Si O O Si O Si Si O Si Si Si Si Si O Si Si O Si O Si O O O O O Si O O O O O O Si O O O O O O O Si O O Si O O O O O Hf O O Hf O O O O O Hf Hf Hf O Hf O O O O Hf O O O Hf O O Hf Hf O O O O O O O Hf O O O Hf Hf Hf O O O O O O O O Hf O O O Hf Hf Hf O Hf O Hf O O Hf O O O O Hf Hf Hf O O O O Lu O O O O O O O V O O O V V V O V O V O O Lu O O", "tags": "01011101001011010000100101111100011100000000010100001111011111011111100021121221221111222221221111221121121221112112212122112112122221121122122111111111111111111111111111", "positions_angstrom": [[8.918, 8.432, 8.502], [3.224, 1.154, 12.174], [9.775, 1.052, 7.268], [7.494, 9.706, 10.244], [9.919, 8.941, 10.854], [5.558, 0.671, 11.17], [4.837, 8.443, 8.1], [8.612, 2.524, 20.44], [6.283, 1.078, 8.716], [0.777, 1.049, 6.681], [8.531, 1.11, 19.549], [5.702, 6.305, 5.671], [0.5, 0.599, 11.425], [5.07, 6.716, 10.102], [7.134, 6.383, 6.544], [3.159, 1.31, 13.774], [3.78, 4.45, 5.416], [2.109, 9.531, 5.556], [1.842, 8.138, 6.397], [5.511, 2.351, 8.07], [5.591, 1.446, 16.991], [2.535, 3.349, 7.37], [4.111, 5.93, 6.067], [8.691, 3.309, 10.5], [6.579, 3.515, 7.847], [1.032, 8.903, 12.875], [0.413, 1.525, 10.11], [2.655, 6.339, 11.487], [10.417, 9.752, 12.146], [8.596, 8.494, 10.085], [4.159, 5.885, 7.691], [8.142, 3.76, 7.569], [2.794, 3.078, 8.939], [2.174, 4.216, 14.087], [1.612, 5.087, 11.166], [8.561, 10.347, 14.656], [8.94, 2.442, 6.969], [2.239, 0.499, 6.254], [9.228, 8.556, 6.911], [8.087, 7.658, 6.142], [5.133, 6.892, 8.534], [8.111, 5.044, 6.544], [3.501, 2.99, 6.106], [4.367, 2.756, 9.139], [4.866, 2.257, 6.596], [10.246, 2.888, 10.681], [2.849, 6.98, 5.748], [8.32, 4.46, 11.563], [3.508, 9.333, 8.429], [3.264, 0.193, 7.535], [6.653, 6.576, 8.086], [2.259, 8.384, 7.966], [8.291, 7.049, 10.836], [0.117, 5.724, 11.109], [1.8, 4.203, 12.508], [4.116, 10.477, 11.39], [0.204, 7.961, 6.454], [2.235, 4.355, 9.841], [7.787, 1.958, 10.638], [4.796, 4.33, 11.754], [4.855, 6.724, 12.919], [2.53, 2.662, 14.359], [8.663, 4.085, 9.08], [6.839, 0.696, 10.202], [3.525, 9.874, 9.967], [9.125, 10.119, 13.149], [9.084, 5.9, 11.719], [1.867, 1.845, 9.473], [9.104, 6.095, 13.348], [9.102, 10.183, 6.659], [2.8, 1.732, 5.323], [9.939, 0.973, 8.888], [10.348, 8.075, 24.25], [5.256, 8.087, 20.459], [9.168, 3.886, 16.106], [6.847, 2.828, 24.253], [1.529, 5.259, 21.024], [1.6, 4.121, 24.624], [3.347, 1.352, 22.863], [5.032, 5.198, 21.024], [10.346, 9.327, 22.667], [3.347, 2.826, 24.25], [6.948, 9.165, 20.449], [10.208, 9.299, 20.571], [1.793, 6.456, 17.235], [8.687, 6.626, 19.197], [8.598, 1.682, 24.677], [3.347, 6.603, 22.865], [6.848, 6.602, 22.864], [8.596, 9.371, 24.625], [8.598, 5.49, 23.152], [7.005, 0.436, 19.288], [10.348, 6.605, 22.861], [1.596, 1.68, 24.675], [3.519, 9.314, 20.561], [10.291, 5.321, 19.054], [6.223, 6.324, 15.36], [10.355, 3.848, 20.525], [3.348, 8.076, 24.252], [5.097, 1.68, 24.676], [1.596, 10.186, 20.904], [4.81, 5.042, 17.09], [10.347, 1.354, 22.864], [7.467, 1.104, 14.781], [0.084, 2.946, 18.592], [5.098, 6.93, 24.677], [5.036, 1.242, 19.051], [6.846, 9.326, 22.668], [10.346, 4.077, 22.67], [7.983, 4.196, 18.585], [4.794, 6.595, 19.088], [7.05, 7.795, 16.679], [6.849, 8.075, 24.252], [2.958, 7.67, 19.637], [9.906, 0.322, 15.493], [5.093, 4.121, 24.625], [8.594, 4.122, 24.627], [8.672, 5.21, 21.018], [6.848, 1.353, 22.865], [0.196, 7.461, 15.298], [8.6, 6.93, 24.677], [5.097, 0.24, 23.152], [8.549, 0.034, 21.048], [1.557, 2.713, 20.731], [3.347, 4.076, 22.667], [3.414, 3.788, 20.502], [6.882, 4.247, 20.486], [1.596, 0.24, 23.149], [5.107, 0.102, 20.969], [5.097, 5.49, 23.152], [5.096, 9.37, 24.625], [8.596, 0.241, 23.152], [6.847, 4.075, 22.669], [3.263, 5.174, 19.095], [1.536, 6.315, 19.245], [1.595, 9.371, 24.623], [5.942, 3.48, 15.175], [1.484, 1.489, 16.841], [3.347, 9.325, 22.667], [10.347, 2.826, 24.253], [9.662, 5.694, 15.196], [1.596, 5.491, 23.152], [1.596, 6.93, 24.677], [0.125, 7.83, 19.319], [7.802, 9.124, 15.387], [2.232, 0.182, 14.544], [2.853, 7.938, 13.055], [3.487, 10.442, 18.924], [4.679, 1.165, 14.415], [8.564, 7.961, 20.834], [3.524, 5.03, 14.577], [4.173, 9.312, 12.452], [8.62, 6.542, 16.94], [5.471, 2.82, 20.249], [1.103, 0.248, 15.886], [10.009, 0.344, 19.228], [0.897, 4.808, 14.863], [1.393, 9.377, 16.924], [5.964, 1.779, 15.387], [9.098, 3.272, 17.699], [4.482, 5.885, 11.564], [5.254, 7.718, 17.556], [1.602, 7.743, 16.178], [6.717, 6.014, 19.39], [5.086, 5.079, 15.506], [2.916, 7.804, 15.184], [7.656, 8.394, 18.56], [1.603, 1.303, 19.085], [3.416, 2.462, 18.963], [8.43, 1.726, 17.869]]}, "structure_after_r2SCAN": {"cell_angstrom": [10.5, 10.5, 30.0], "elements": "O O Si O O O O O O O Si O O O Si Si O O Si Si O O Si Si O O Si O Si Si O Si Si Si Si Si O Si Si O Si O Si O O O O O Si O O O O O O Si O O O O O O O Si O O Si O O O O O Hf O O Hf O O O O O Hf Hf Hf O Hf O O O O Hf O O O Hf O O Hf Hf O O O O O O O Hf O O O Hf Hf Hf O O O O O O O O Hf O O O Hf Hf Hf O Hf O Hf O O Hf O O O O Hf Hf Hf O O O O Lu O O O O O O O V O O O V V V O V O V O O Lu O O", "tags": "01011101001011010000100101111100011100000000010100001111011111011111100021121221221111222221221111221121121221112112212122112112122221121122122111111111111111111111111111", "positions_angstrom": [[8.918, 8.432, 8.502], [3.257, 1.132, 12.092], [9.775, 1.052, 7.268], [7.583, 9.738, 10.263], [10.049, 8.882, 10.749], [5.607, 0.666, 11.151], [4.837, 8.443, 8.1], [8.783, 2.392, 20.21], [6.283, 1.078, 8.716], [0.777, 1.049, 6.681], [8.694, 0.981, 19.316], [5.702, 6.305, 5.671], [0.544, 0.582, 11.387], [5.073, 6.715, 10.102], [7.134, 6.383, 6.544], [3.252, 1.247, 13.69], [3.78, 4.45, 5.416], [2.109, 9.531, 5.556], [1.842, 8.138, 6.397], [5.511, 2.351, 8.07], [5.779, 1.36, 16.805], [2.535, 3.349, 7.37], [4.111, 5.93, 6.067], [8.712, 3.313, 10.495], [6.579, 3.515, 7.847], [1.144, 8.874, 12.791], [0.426, 1.524, 10.091], [2.705, 6.298, 11.479], [10.521, 9.692, 12.048], [8.651, 8.503, 10.08], [4.159, 5.885, 7.691], [8.142, 3.76, 7.569], [2.794, 3.078, 8.939], [2.298, 4.131, 14.007], [1.651, 5.067, 11.143], [8.681, 10.251, 14.514], [8.94, 2.442, 6.969], [2.239, 0.499, 6.254], [9.228, 8.556, 6.911], [8.087, 7.658, 6.142], [5.133, 6.892, 8.534], [8.111, 5.044, 6.544], [3.501, 2.99, 6.106], [4.367, 2.756, 9.139], [4.866, 2.257, 6.596], [10.264, 2.883, 10.68], [2.849, 6.98, 5.748], [8.349, 4.468, 11.56], [3.508, 9.333, 8.429], [3.264, 0.193, 7.535], [6.653, 6.576, 8.086], [2.259, 8.384, 7.966], [8.332, 7.068, 10.843], [0.159, 5.704, 11.093], [1.887, 4.127, 12.439], [4.176, 10.463, 11.35], [0.204, 7.961, 6.454], [2.243, 4.37, 9.799], [7.808, 1.972, 10.635], [4.918, 4.27, 11.682], [4.931, 6.657, 12.881], [2.594, 2.57, 14.299], [8.663, 4.085, 9.08], [6.882, 0.705, 10.185], [3.535, 9.853, 9.966], [9.198, 9.995, 13.01], [9.128, 5.9, 11.686], [1.878, 1.844, 9.464], [9.178, 6.106, 13.308], [9.102, 10.183, 6.659], [2.8, 1.732, 5.323], [9.939, 0.973, 8.888], [10.517, 7.937, 24.022], [5.422, 7.974, 20.232], [9.319, 3.773, 15.908], [7.016, 2.689, 24.025], [1.694, 5.125, 20.81], [1.769, 3.982, 24.396], [3.516, 1.214, 22.635], [5.194, 5.069, 20.802], [10.515, 9.188, 22.439], [3.517, 2.688, 24.023], [7.112, 9.044, 20.229], [10.372, 9.176, 20.345], [1.946, 6.318, 17.052], [8.864, 6.504, 18.998], [8.767, 1.543, 24.449], [3.516, 6.465, 22.637], [7.018, 6.464, 22.636], [8.765, 9.232, 24.397], [8.767, 5.352, 22.924], [7.169, 0.316, 19.065], [10.518, 6.466, 22.633], [1.766, 1.541, 24.447], [3.69, 9.186, 20.329], [10.461, 5.188, 18.835], [6.409, 6.208, 15.18], [10.521, 3.715, 20.302], [3.517, 7.938, 24.024], [5.266, 1.542, 24.448], [1.763, 10.057, 20.674], [5.019, 4.922, 16.926], [10.516, 1.215, 22.636], [7.611, 1.022, 14.592], [0.244, 2.82, 18.38], [5.267, 6.792, 24.449], [5.197, 1.121, 18.832], [7.016, 9.187, 22.44], [10.516, 3.939, 22.442], [8.129, 4.065, 18.371], [4.96, 6.464, 18.878], [7.198, 7.69, 16.502], [7.018, 7.937, 24.024], [3.126, 7.541, 19.418], [10.038, 0.198, 15.336], [5.262, 3.983, 24.397], [8.763, 3.984, 24.399], [8.843, 5.075, 20.795], [7.017, 1.215, 22.637], [0.371, 7.405, 15.161], [8.769, 6.791, 24.449], [5.266, 0.102, 22.924], [8.714, -0.085, 20.821], [1.723, 2.584, 20.52], [3.516, 3.938, 22.439], [3.586, 3.659, 20.28], [7.049, 4.122, 20.264], [1.765, 0.102, 22.921], [5.274, -0.02, 20.746], [5.266, 5.352, 22.924], [5.266, 9.232, 24.397], [8.765, 0.103, 22.924], [7.016, 3.937, 22.441], [3.425, 5.037, 18.881], [1.704, 6.181, 19.046], [1.765, 9.232, 24.395], [6.151, 3.4, 14.998], [1.598, 1.411, 16.67], [3.517, 9.186, 22.44], [10.517, 2.688, 24.025], [9.815, 5.629, 15.09], [1.766, 5.352, 22.924], [1.765, 6.792, 24.449], [0.297, 7.694, 19.123], [7.91, 9.046, 15.248], [2.383, 0.071, 14.451], [2.97, 7.913, 12.992], [3.669, 10.311, 18.694], [4.796, 1.124, 14.272], [8.73, 7.847, 20.631], [3.678, 4.9, 14.469], [4.28, 9.314, 12.428], [8.782, 6.437, 16.778], [5.64, 2.698, 20.022], [1.227, 0.133, 15.762], [10.17, 0.211, 19.004], [1.056, 4.766, 14.791], [1.539, 9.293, 16.829], [6.122, 1.704, 15.198], [9.255, 3.143, 17.488], [4.539, 5.814, 11.532], [5.404, 7.598, 17.353], [1.763, 7.66, 16.065], [6.89, 5.902, 19.195], [5.268, 4.973, 15.336], [3.099, 7.753, 15.105], [7.815, 8.28, 18.369], [1.771, 1.162, 18.883], [3.578, 2.336, 18.745], [8.604, 1.587, 17.639]]}, "run_times": ["melt and quench of 2 cells with the learned potential PET-MAD, 64 runs (170 atoms): 2,165 to 5,495 s each on 4 vCPUs (AMD EPYC, Intel Xeon).", "r²SCAN relaxation, 128 runs (170 atoms): 115 to 897 s each on 16 vCPUs (AMD EPYC, Intel Xeon).", "HSE06 single point, 4 runs (170 atoms): 672 to 1,406 s each on 16 vCPUs (AMD EPYC, Intel Xeon)."]}